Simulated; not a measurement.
{"formula": "NbV3Sn2C2", "space_group": "P3m1", "property": "magnetic ground state among collinear orders", "method": {"name": "r²SCAN", "program": "dft", "known_error": "On metals of V to Ni other than oxides and halides in our tests, it told rightly whether a magnet has a net moment or is an antiferromagnet in 82 of 96, made strong magnets' net moments 14% too large on average, and gave moments to 13 of 22 that have no magnetic order. Its competing phases and elements may have used any of our builds. Put on one zero, their energies agreed within 0.13 meV per atom in nine of ten, but about one magnetic run in fifty ended in another state."}, "notes": ["The moments are spins alone, and a site's is that within a sphere whose radius is about 0.4 of its atom's shortest bond.", "A label such as V1 counts that element's sites, in the structure's order.", "The values with spin–orbit coupling rest on a further run, with no atom moved and the spins started along c. All the others leave it out.", "r²SCAN puts grey tin, the reference for Sn, about 0.1 eV per atom too far below white tin, the metal (against the real difference in Mehl et al., arXiv:2010.07168). So a metal's formation energy can be about 0.1 eV too high for each Sn atom, as our fit to measured intermetallics also finds, with a wide scatter. That changes its energy above the hull only where elemental Sn is a competing phase.", "Plain r²SCAN's moments in the antiferromagnetic metals that we tested were about right where the measured ones are large, but 1 to 2 μB too high where those are about 2 μB or less. Plain r²SCAN also gives moments, small or large, to many metals that have no magnetic order."], "caution": "Some of these results are doubtful; see the notes after them.", "values": {"magnetic_order": "antiferromagnetic", "kind_of_order_is_decided_in_this_method": false, "net_moment_μB_per_formula_unit": 0.0, "site_moments_μB": {"V1": [0.4, -0.4], "V2": [0.42, -0.42], "V3": [0.13, -0.13]}, "with_spin_orbit": {"sizes_of_spin_moments_μB": {"V": {"from": 0.16, "to": 0.41}}}, "without_it_on_the_same_k_points": {"sizes_of_spin_moments_μB": {"V": {"from": 0.16, "to": 0.41}}}, "list_of_orders": [{"order": "the ground state's order (spins opposed in all of the V1–V2 pairs at 2.63 Å and none at 11.37 Å)", "energy_meV_per_magnetic_atom": -2.1}, {"order": "no moments", "energy_meV_per_magnetic_atom": 0}]}, "structure": {"cell": {"a": 3.145, "c": 13.162}, "sites": [["Nb", "1a", 0, 0, 0], ["V", "1a", 0, 0, 0.3496], ["V", "1b", "1/3", "2/3", 0.4955], ["V", "1b", "1/3", "2/3", 0.8343], ["Sn", "1a", 0, 0, 0.6658], ["Sn", "1b", "1/3", "2/3", 0.1804], ["C", "1c", "2/3", "1/3", 0.4226], ["C", "1c", "2/3", "1/3", 0.9064]], "relaxed_in": "r²SCAN", "starting_structure": "a calculated one from the Open Quantum Materials Database"}, "ground_state": {"method": "r²SCAN", "program": "dft", "energy_above_hull_meV_per_atom": 42}, "notes_on_the_results": {"notes": ["By their coarse meshes of k-points, the list's energies can be several meV off.", "The magnetic order is undecided, since the lowest states are too close to rank with confidence. The values are for one of them. Spins are opposed in all of the V1–V2 pairs at 2.64 Å and in none of the V1–V1 pairs at 3.15 Å. The spins form (001) layers 1.9 to 11.2 Å apart, two up and two down. Only some starts reach its moments, and DFT often gives such a metal moments that the real one lacks, so this one's may not be real.", "This is the lowest state found from nine collinear starts. The list's distances and energies, per magnetic atom, are from rougher runs with fewer k-points, on the structure relaxed from parallel spins. With the two compared states relaxed and with the full k-points, this state lies 2.7 meV per magnetic atom below the state without moments. The atoms that count as magnetic here are 2/3 of the V."]}}